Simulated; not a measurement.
{"formula": "ZnAlON", "space_group": "Pmc2_1", "property": "point defect", "of": {"defect": "Zn vacancy"}, "method": {"name": "HSE06 supercell at one k-point, with the atoms held where r²SCAN left them after a search in PBEsol, and corrected for its size", "program": "VASP 6.6.1, with our DFT code for the band gap and the permittivities, and pydefect 0.10.1 for the correction", "known_error": "This sort of defect wasn't checked systematically, but donors' levels deeper than 0.1 eV were 0.3 eV from measured ones on average, and anion vacancies' 0.5 eV; it binds localised holes less deeply than our study in r²SCAN, by up to 2 eV in the widest gaps."}, "notes": ["Charges from +4 to −2 were calculated, in a supercell of 64 atoms whose images lie 9.8 Å apart. There, at one mean-value k-point, away from Γ, VASP relaxed 33 defect structures with PBEsol, and then, with r²SCAN, the best at each charge that the defect held. A relaxation stops, often at its first step in the second functional, once it is predicted to gain under 4 meV more in the first or 8 meV in the second, and that gain is counted. One that runs out of steps may have up to 50 meV left. The size correction (after Kumagai and Oba) uses a static permittivity of 8.4 to 10.0 by axis.", "Each charge's spin was chosen at a k-point that splits degenerate levels, and in PBEsol unless another came close there, so a higher one may be the true one. Only the nearest neighbours are listed, so longer bonds may be left out.", "The remaining notes are on the crystal's structure and ground state.", "The gap of an oxide of Zn, Cd, In or tetravalent Sn in r²SCAN is often half the real one."], "caution": "Some of these results are doubtful; see the notes after them.", "structure": {"cell": {"a": 3.146, "b": 5.514, "c": 5.084}, "sites": [["Zn", "2a", 0, 0.1504, 0], ["Al", "2b", 0.5, 0.3352, 0.4872], ["O", "2b", 0.5, 0.3609, 0.8456], ["N", "2a", 0, 0.1899, 0.3849]], "relaxed_in": "r²SCAN", "starting_structure": "a calculated one from the Open Quantum Materials Database"}, "values": {"host_band_gap_eV": 3.44, "stable_charges": null, "transition_levels": [{"charges": "+3/0", "above_valence_band_eV": null, "below_conduction_band_eV": null}, {"charges": "0/-1", "above_valence_band_eV": 1.51, "below_conduction_band_eV": 1.93}, {"charges": "-1/-2", "above_valence_band_eV": 2.13, "below_conduction_band_eV": 1.31}]}, "ground_state": {"method": "r²SCAN", "program": "our DFT code", "energy_above_hull_meV_per_atom": 0, "magnetic_order": "none"}, "notes_on_the_results": {"notes": ["VASP then ran HSE06 on eight of the defect's structures and on the perfect cell, with the atoms held. Those are the states that were stable in r²SCAN or might become so, and the hybrid hasn't tested any other charge. The valence-band top is the perfect cell's highest level, moved by r²SCAN's step from its k-point to the true top, and the gap of 3.4 eV is HSE06's by our DFT code.", "The study in r²SCAN has these doubts. The closed shell at a charge of +2 came out unstable beside a stable open one, from whose structure it wasn't started. So a lower form or spin of it may have been missed, and its energy and levels aren't settled. With the Fermi level at the valence-band top, Al on Zn's site and a distant vacancy of Al together cost 2.4 eV less, so there this vacancy may turn into such a pair. The hybrid ran only on its structures, so a level beside a charge of +2 isn't settled here either.", "As the Fermi level rises through the gap, the defect's charge seems to go from +3 to 0, then −1, then −2. (+3/0) isn't settled, and came out 0.29 eV above the valence-band top and 3.16 eV below the conduction-band bottom. It takes more than one electron at once (negative U), and there the charge +2 lies 0.64 eV higher and +1 lies 0.85 eV higher. (0/−1) lies 1.51 eV above the valence-band top and 1.93 eV below the conduction-band bottom. (−1/−2) lies 2.13 eV above the valence-band top and 1.31 eV below the conduction-band bottom.", "Counting from the valence-band top, the study from r²SCAN's energies, in the same gap, has (+3/0) at 0.22 eV; (0/−1) unsettled at 1.48 eV; (−1/−2) at 2.40 eV. That study's energy at a charge of −1 isn't plain r²SCAN's, whose self-interaction tends to spread a carrier. The trapped hole's energy is taken from its orbital, as calculated in the same structure without that carrier. Not all of that study's levels are settled.", "At a charge of −2, its 2 nearest N (at first 1.97 Å away) move about 0.15 Å outwards, and its 2 nearest O (at first 2.11 Å away) move about 0.15 Å outwards. At a charge of −1, with one unpaired electron and 79% of the atoms' spin on one N, its 2 nearest N (at first 1.97 Å away) move about 0.15 Å outwards, and its 2 nearest O (at first 2.11 Å away) move about 0.1 Å outwards. At a charge of 0, with two unpaired electrons and 82% of the atoms' spin on two N, its 2 nearest N (at first 1.97 Å away) move about 0.25 Å outwards, and its 2 nearest O (at first 2.11 Å away) move about 0.1 Å outwards. At a charge of +3, with one unpaired electron and 72% of the atoms' spin on one N, one N atom nearby moves 2.0 Å, into the empty site, and then has 1 N at 1.21 Å.", "At a charge of +3, HSE06 leaves a force of 1.7 eV/Å, net of any in the perfect cell, on an atom, so that state might gain up to some tenths of an eV by relaxing. With self-interaction taken out, the study in r²SCAN traps a hole 2.40 eV from the valence-band top, at a charge of −1. Methods can differ by half an eV or more on such a carrier, even on one structure.", "At a charge of 0 or above, the vacancy's holes can bond the anions around it in many ways. So further starting structures brought those anions together, or moved one towards the empty site. The most promising new structures, if any, were also relaxed in r²SCAN, and count where it finds them clearly lower. A still lower one isn't ruled out. That near the valence-band top, and at so high a charge, (+3/0) may not lie in the gap at all, given the error of the correction for the cell's size.", "HSE06 often makes so wide a gap too narrow, by a few tenths of an eV or, in the widest, by over 2 eV, so levels may lie further from one edge or both than is given, and one just inside the true gap may be missed."]}, "run_times": {"this_property": ["Our DFT code, r²SCAN single point (8 atoms, 108 k-points): 6 s on 4 vCPUs (AMD EPYC).", "Our DFT code, HSE06 single point with band energies (8 atoms, 108 k-points, bands at 4 k-points): 34 s on 16 vCPUs (AMD EPYC).", "Our DFT code, r²SCAN single point with band energies (8 atoms, 250 k-points, bands at 4 k-points): 9 s on 4 vCPUs (AMD EPYC).", "Our DFT code, r²SCAN DFPT Γ-point phonons, permittivity and Born charges with their ground state (8 atoms, 168 k-points, further k-points of its own for the field's response): 18 s on 16 vCPUs (AMD EPYC).", "pydefect, finite-size charge corrections, 42 runs: 2 to 3 s each on 4 vCPUs (AMD EPYC), summing to 93 s.", "Its runs, timed or not, include those on the perfect crystal, and the semilocal search for the defect's structures."]}}